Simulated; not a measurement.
{"film": "amorphous In–Ga–Zn oxide (In:Ga:Zn = 10:1:1)", "defect": "an oxygen vacancy", "method": "Plane-wave PAW DFT in VASP 6.6.1, with the potentials In_d, Ga_d_GW, Zn, O and H, at 450 eV, in a periodic amorphous cell of about 72 metal atoms, made self-consistent at the one k-point (¼, ¼, ¼). Each run begins with a rough one in PBEsol, which in a charged cell gives a BRMIX warning, as it starts from neutral atoms. Every run is a single point at a structure that r²SCAN relaxed in our DFT code, in a cell that a learned potential had quenched. A defect's structure is a minimum from a search about one site. It needn't be the lowest there, nor its charge the stable one. The cell has one defect for about 100 O, and a uniform background cancels any charge. Its O are matched to the perfect film's by the least movement, which also names any vacant site, and a distance from the defect is from the nearest of that site and its H. The O K edge is the absorption of X-rays by one O's 1s electron, in the dipole approximation, as the mean of three polarisations. The cell is made self-consistent, without spin, with a whole 1s electron or half of one taken from that O and from the cell, in the meta-GGA r²SCAN or LAK. With that density held, the empty levels are found at four special k-points. A line's energy is its level, plus the cost in total energy of the whole hole in the same functional, plus one constant for each method, which puts crystalline ZnO's highest peak at 537.6 eV, the median of seven published spectra, which span 1.1 eV. Lines are Gaussians, 1 eV wide at half height, and there are no vibrations or excitations of a second electron. Everything is for 528 to 548 eV. The edge is where the cross-section first reaches 0.25 Mb, the mean energy is weighted by it, and a peak is a maximum that stands out by 3% of the highest. An initial-state shift is the depth of r²SCAN's 1s level with no hole, less the mean in the perfect cell. For that, the levels of the half of the atoms that lie furthest from the defect are aligned with the perfect cell's. The O is the hydroxyl's, or at a vacancy the one within 4 Å whose level the vacancy changes most, up or down. It's compared with the O at the same site of the perfect film. A film's spectrum would be the mean over all its O. In, Ga and Zn count as bonded to O within 2.65, 2.35 and 2.5 Å, and to H within 2.45, 2.2 and 2.25, and H to O within 1.3.", "film's_making": "The film is modelled by 7 cubic, periodic and stoichiometric cells of 177 atoms, with no surface and no hydrogen of their own. A learned potential cooled each from a melt, at 30 K/ps from 1,900 to 700 K, at no pressure. Most compositions were cooled more slowly, but those like this one then tend to crystallise. 1 more of this film's cells was dropped for beginning to crystallise. r²SCAN relaxed the cells to zero pressure, though a cube keeps a shear stress of about 1 GPa, and aged them: it put a vacancy (neutral, and +2) or a proton at each O, or a hydride beside each metal atom, relaxed, undid that and relaxed again, and kept any form that was over 0.04 eV lower with no O–O or metal–metal bond. A wider search can still find lower ones. A sputtered or ALD film isn't made so, and its structure may differ.", "known_errors": "At three sites in r²SCAN with a whole hole, a 3×3×3 mesh in place of the four k-points changed the cross-section by 1% on average, and moved the edge and peaks by at most 0.1 eV, though a faint peak can come or go. No larger cell was tried, and no second code has repeated a spectrum.", "lab_check": "Six measured peaks of crystalline β-Ga₂O₃, In₂O₃ and Mg(OH)₂ were compared with our nearest ones. On the scale that we had fixed beforehand, from the highest peaks of ZnO and MgO, r²SCAN's with a whole hole were 1.0 eV off on average, or 30% of the peaks' spacing, which misses our bar of 15%. That matched different peaks of MgO, so after seeing the spectra we set the scale here on ZnO alone. On it the miss is 0.5 eV (15%) with a whole hole in either functional, which is no fresh test. Half a hole does as well on the oxides, but gives no separate first peak in the hydroxide. The heights weren't checked, and we found no measured spectrum of a film like these or of a defect.", "series": "O K edges: oxygen vacancies in amorphous In–Ga–Zn oxide (In:Ga:Zn = 10:1:1)", "cell": {"name": "cell 4, site 130", "atoms_with_no_defect": "In60 Ga6 Zn6 O105", "side_Å": 13.36, "film's_density_g/cm³": 6.57}, "charge": "0", "metals_about_the_vacant_site_in_the_perfect_film": "In2Ga", "atoms_within_4_Å_of_the_defect_or_described_below,_by_their_numbers_in_this_cell,_xyz_in_Å": "the vacant site: 0.00 0.00 0.00; Ga 64: 0.55 -1.46 0.93; In 13: 0.73 0.03 -2.02; In 27: -1.68 1.68 1.11; O 130: -0.32 1.15 2.57; O 164: 2.47 0.95 -1.07; O 88: -0.93 -1.94 1.99; O 151: -3.02 0.52 0.01; O 172: -0.72 2.98 -0.18; In 29: 1.32 2.75 -0.68; O 114: 1.70 -1.23 2.41; In 21: 2.06 0.78 2.35; O 118: 1.15 -3.01 0.19; O 141: -2.48 -1.93 -0.84; O 127: -1.23 -0.04 -3.08; O 78: 0.45 2.14 -2.60; In 26: -2.88 -1.75 1.16; O 99: 2.16 2.54 1.29; In 20: -3.00 -0.11 -1.96; O 162: 0.97 -1.87 -2.92; O 148: -2.97 -0.25 2.67", "about_this_form": ["In r²SCAN this form's highest filled level lies over the conduction edge or within 0.3 eV of it, so in a larger cell the band may take its electrons."], "O": "atom 130", "is": "the most changed O within 4 Å", "neighbours_(and_how_many_O_each_metal_has)": "In at 2.06 Å (4 O), In at 2.20 Å (6 O), In at 2.20 Å (6 O), In at 2.42 Å (5 O)", "from_the_defect_Å": 2.83, "in_the_perfect_film": "In at 2.09 Å (5 O), In at 2.16 Å (6 O), In at 2.19 Å (6 O), In at 2.38 Å (5 O)", "moved_from_there_Å": 0.06, "initial-state_shift_in_r²SCAN_eV": 0.66, "of_which_the_change_from_the_perfect_film_eV": 0.21, "absorption_in_the_perfect_film": {"cross-section_in_Mb_at_every_0.5_eV_from_528_eV": {"r²SCAN, whole hole": "0.00 0.00 0.00 0.00 0.00 0.02 0.05 0.13 0.31 0.66 1.16 1.50 1.33 0.97 0.66 0.47 0.39 0.44 0.55 0.62 0.61 0.61 0.65 0.62 0.55 0.49 0.43 0.44 0.43 0.36 0.32 0.30 0.28 0.27 0.27 0.29 0.30 0.30 0.34 0.39 0.43", "r²SCAN, half a hole": "0.00 0.00 0.00 0.00 0.01 0.04 0.09 0.18 0.34 0.64 1.08 1.44 1.56 1.32 0.86 0.58 0.52 0.58 0.67 0.73 0.77 0.81 0.80 0.74 0.67 0.57 0.57 0.59 0.50 0.43 0.38 0.35 0.33 0.31 0.32 0.33 0.33 0.35 0.38 0.42 0.46", "LAK, whole hole": "0.00 0.00 0.00 0.00 0.00 0.02 0.06 0.14 0.32 0.66 1.15 1.46 1.28 0.95 0.66 0.46 0.37 0.42 0.53 0.59 0.58 0.58 0.62 0.59 0.52 0.46 0.40 0.41 0.41 0.35 0.32 0.30 0.28 0.27 0.27 0.28 0.29 0.30 0.33 0.38 0.43"}, "peaks_in_eV_(and_Mb)": {"r²SCAN, whole hole": "533.5 (1.51), 539.1 (0.65)", "r²SCAN, half a hole": "533.9 (1.56), 538.6 (0.81)", "LAK, whole hole": "533.5 (1.46), 539.1 (0.62)"}, "edge_eV": {"r²SCAN, whole hole": 531.86, "r²SCAN, half a hole": 531.75, "LAK, whole hole": 531.84}, "mean_energy_eV": {"r²SCAN, whole hole": 538.08, "r²SCAN, half a hole": 538.16, "LAK, whole hole": 538.07}}, "absorption_with_the_defect": {"cross-section_in_Mb_at_every_0.5_eV_from_528_eV": {"r²SCAN, whole hole": "0.00 0.00 0.00 0.00 0.01 0.04 0.15 0.33 0.53 0.79 1.11 1.26 1.18 0.98 0.68 0.43 0.34 0.40 0.51 0.55 0.54 0.55 0.57 0.56 0.54 0.52 0.46 0.48 0.49 0.39 0.32 0.29 0.26 0.27 0.28 0.31 0.35 0.39 0.43 0.44 0.44", "r²SCAN, half a hole": "0.00 0.00 0.00 0.01 0.03 0.09 0.20 0.38 0.61 0.87 1.13 1.31 1.44 1.28 0.83 0.52 0.48 0.56 0.61 0.63 0.69 0.72 0.69 0.66 0.65 0.58 0.59 0.64 0.56 0.45 0.38 0.33 0.31 0.31 0.33 0.36 0.40 0.44 0.48 0.50 0.47", "LAK, whole hole": "0.00 0.00 0.00 0.00 0.01 0.05 0.17 0.33 0.52 0.78 1.09 1.22 1.14 0.94 0.66 0.41 0.33 0.39 0.50 0.53 0.51 0.53 0.55 0.54 0.52 0.50 0.44 0.45 0.46 0.38 0.32 0.29 0.27 0.27 0.28 0.30 0.35 0.39 0.42 0.44 0.44"}, "peaks_in_eV_(and_Mb)": {"r²SCAN, whole hole": "533.5 (1.26), 539.0 (0.57), 541.8 (0.50)", "r²SCAN, half a hole": "534.0 (1.44), 538.5 (0.72), 541.4 (0.64)", "LAK, whole hole": "533.5 (1.22), 539.1 (0.55), 541.8 (0.47)"}, "edge_eV": {"r²SCAN, whole hole": 531.29, "r²SCAN, half a hole": 531.17, "LAK, whole hole": 531.24}, "mean_energy_eV": {"r²SCAN, whole hole": 538.15, "r²SCAN, half a hole": 538.13, "LAK, whole hole": 538.15}}, "change_from_the_perfect_film_eV": {"edge": {"r²SCAN, whole hole": -0.57, "r²SCAN, half a hole": -0.58, "LAK, whole hole": -0.6}, "mean energy": {"r²SCAN, whole hole": 0.06, "r²SCAN, half a hole": -0.04, "LAK, whole hole": 0.08}}, "run_times": ["r²SCAN ground state, with core levels and field gradients, in VASP, 2 runs (176 to 177 atoms): 609 to 661 s each on 16 vCPUs (Intel Xeon).", "r²SCAN single point with a core hole, and its absorption at that density, in VASP, 2 runs (176 to 177 atoms): 2,139 to 2,334 s each on 16 vCPUs (AMD EPYC, Intel Xeon).", "r²SCAN single point with half a core hole, and its absorption at that density, in VASP, 2 runs (176 to 177 atoms): 2,709 to 2,979 s each on 16 vCPUs (AMD EPYC).", "LAK single point with a core hole, and its absorption at that density, in VASP, 2 runs (176 to 177 atoms): 2,525 to 4,086 s each on 16 vCPUs (AMD EPYC).", "LAK ground state, with core levels and field gradients, in VASP, 2 runs (176 to 177 atoms): 657 to 1,038 s each on 16 vCPUs (AMD EPYC, Intel Xeon)."]}